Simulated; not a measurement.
{"formula": "MgAl2S4", "space_group": "Pnma", "property": "point defect", "of": {"defect": "Mg vacancy"}, "method": {"name": "r²SCAN supercell at one k-point, searched from several starting structures in PBEsol, corrected for its size, and set against HSE06's band edges", "program": "VASP 6.6.1, with our DFT code for the band edges and the permittivity, and pydefect 0.10.1 for the correction", "known_error": "This sort of defect wasn't checked systematically, but donors' levels deeper than 0.1 eV were 0.4 eV from measured ones on average, and anion vacancies' 0.6 eV, and localised holes were up to 0.8 eV too deep; formation energies were 0.5 eV off for Schottky and Frenkel pairs, nearly all in halides, and a like calculation of neutral oxygen vacancies was 0.8 eV off."}, "notes": ["Charges from +4 to −2 were calculated, in a supercell of 112 atoms whose images lie 13.9 Å apart. There, at one mean-value k-point, away from Γ, VASP relaxed 55 defect structures with PBEsol, and then, with r²SCAN, the best at each charge that the defect held. A relaxation stops, often at its first step in the second functional, once it is predicted to gain under 4 meV more in the first or 8 meV in the second, and that gain is counted. One that runs out of steps may have up to 50 meV left. The size correction (after Kumagai and Oba) uses a static permittivity of 9.3 to 10.1 by axis.", "At a charge of 0 or above, the vacancy's holes can bond the anions around it in many ways. So further starting structures brought those anions together, or moved one towards the empty site. The most promising new structures, if any, were also relaxed in r²SCAN, and count where it finds them clearly lower. A still lower one isn't ruled out.", "The remaining notes are on the crystal's structure and ground state.", "The gap in r²SCAN is typically 20 to 30% too narrow, by our tests."], "caution": "Some of these results are doubtful; see the notes after them.", "values": {"host_band_gap_eV": 4.06, "stable_charges": [4, 2, 0, -1, -2], "further_charges_may_be_stable": true, "transition_levels": [{"charges": "+4/+2", "above_valence_band_eV": 0.34, "below_conduction_band_eV": 3.72}, {"charges": "+2/0", "above_valence_band_eV": 1.01, "below_conduction_band_eV": 3.05}, {"charges": "0/-1", "above_valence_band_eV": null, "below_conduction_band_eV": null}, {"charges": "-1/-2", "above_valence_band_eV": 1.51, "below_conduction_band_eV": 2.55, "kind": "hole localised at the defect"}], "formation_energy_with_fermi_level_at_valence_band_top_eV": {"+4": -0.32, "+3": 0.1, "+2": 0.36, "+1": 1.62, "0": 2.38, "-1": 3.46, "-2": 4.97}, "formation_energy_with_fermi_level_in_mid_gap_eV": 0.91, "growth_for_these_energies": {"favours_the_defect": "most", "chemical_potentials_from_elements_at_0_K_eV": {"Mg": -3.59}, "in_equilibrium_with": ["elemental S", "solid Al₂S₃ from the Materials Project"]}, "opposite_growth": {"chemical_potentials_from_elements_at_0_K_eV": {"Mg": -1.2}, "in_equilibrium_with": ["elemental Al", "solid MgS from the Materials Project"], "adds_to_formation_energy_eV": 2.38}, "unpaired_electrons": {"+4": 0, "+2": 0, "0": 0, "-1": 1, "-2": 0}, "capture_of_a_carrier": {"charge_before": -1, "captures": "electron", "zero_phonon_line_eV": 2.55, "relaxation_energy_eV": 0.58, "mean_phonon_energy_meV": 42, "huang_rhys_factor": 14.0, "classical_barrier_to_nonradiative_capture_eV": 1.65, "emission_peak_if_radiative_eV": 1.96, "emission_width_at_300_K_eV": 0.45}}, "structure": {"cell": {"a": 12.549, "b": 7.234, "c": 5.925}, "sites": [["Mg", "4c", 0.2347, 0.25, 0.4979], ["Al", "4a", 0, 0, 0], ["Al", "4c", 0.4149, 0.25, 0.91], ["S", "4c", 0.0739, 0.25, 0.7711], ["S", "4c", 0.4158, 0.25, 0.2868], ["S", "8d", 0.158, 0.5048, 0.2396]], "relaxed_in": "r²SCAN", "starting_structure": "a measured one from the Crystallography Open Database"}, "ground_state": {"method": "r²SCAN", "program": "our DFT code", "energy_above_hull_meV_per_atom": 0, "magnetic_order": "none"}, "notes_on_the_results": {"notes": ["Aligned by the mean electrostatic potential, HSE06's valence-band top lies 0.44 eV below r²SCAN's, and its conduction-band bottom 0.08 eV above r²SCAN's, whose gap is 3.53 eV with the supercell's settings. Unless it is said below, a deep level stays put while those edges move, so its depth changes by that edge's shift.", "The level (+4/+2) takes more than one electron at once, but there the charge +3 lies 0.08 eV higher, so near that a negative U isn't shown. The level (+2/0) takes more than one electron at once (negative U), and there the charge +1 lies 0.25 eV higher. The level (0/−1) isn't settled, since if the localised hole comes out too deep, it comes out too near the valence band. The crossing (0/−2) doesn't depend on that, and lies 1.30 eV above the valence-band top. At the level (−1/−2) the hole is localised on a single S (one with 2 Al and 1 Mg neighbours). Its energy is taken from the orbital that it empties, in the distorted cell with that orbital filled, since r²SCAN would spread it out, and moves with the valence-band top from r²SCAN to HSE06.", "At a charge of −2, its 6 nearest S (at first 2.58 to 2.65 Å away) move about 0.05 Å outwards. At a charge of 0, one S atom nearby moves 1.3 Å, and then has 1 S at 2.12 Å and 1 Al at 2.29 Å. At a charge of +2, one S atom nearby moves 2.3 Å, into the empty site, and then has 2 S at 2.12 Å. At a charge of +4, one S atom nearby moves 3.1 Å, into the empty site, and then has 3 S at 2.08 to 2.33 Å. At a charge of −1 the defect has the localised hole. 72% of its orbital is on one S, with 12% on another S nearby. The first S's 2 bonds to Al, of 2.20 to 2.37 Å, lengthen by 0.10 Å, and its bond to Mg, of 2.48 Å, lengthens by 0.16 Å.", "At a charge of −1 the defect can capture an electron from the conduction-band bottom, which frees 2.55 eV. The atoms then move, by 2.1 amu^½ Å in mass-weighted distance, and give 0.58 eV to phonons, so the emission peaks at 1.96 eV. Of that relaxation, 0.13 eV is the correction for the cell's size, mostly for the ions' polarisation beyond it. The motion and its forces are only those within the cell. By the forces that set off that motion, the phonons' mean energy is 42 meV, and so the Huang–Rhys factor is 14. That makes the band 0.37 eV wide at half its height in the cold, and 0.45 eV at 300 K. The two states' parabolas cross 1.7 eV up, which is the classical barrier to capture without light. Any error in HSE06's gap passes into these energies. Stiff modes rule the phonons' mean energy, so the Huang–Rhys factor is a lower bound. In our tests in GaN, this method's emission peaks were 0.15 to 0.9 eV too low.", "By this method a hole also traps itself in the perfect crystal, by 0.26 eV, so no more than the rest of its depth binds it to the defect.", "These numbers aren't settled, and are only for information. Counted from the valence-band top, the runs put the level (0/−1) at 1.08 eV.", "With the Fermi level less than 0.08 eV above the valence-band top, or less than 1.58 eV below the conduction-band bottom, its energy is below zero, so it would form until it had pushed the Fermi level back.", "The size correction reaches 1.8 eV, so the energy at a charge of +4 is less sure. The level (+4/+2) lies inside r²SCAN's own valence band, and would leave the gap if it moved with that edge to HSE06's. By this method, the last hole at a charge of +4 is bound hardly more deeply, if at all, than one that traps itself in the perfect crystal, which gains 0.26 eV with its self-interaction avoided. So it may belong or pass to the host, and that charge may not be stable. The charge −1 is stable by only 0.22 eV, which is within this method's error, so it may not be stable at all. At a charge of +4 it has in effect become S on Mg's site beside a vacancy of S. No barrier to that change was calculated, so a plain vacancy may persist, with other levels. Only the nearest neighbours are listed, so longer bonds may be left out. HSE06 often makes so wide a gap too narrow, by a few tenths of an eV or, in the widest, by over 2 eV, so levels may lie further from one edge or both than is given, and one just inside the true gap may be missed. The edges' error also passes into the formation energies of charged states, and of those with a shallow or localised carrier.", "The remaining notes are on the crystal's structure and ground state.", "Only estimates put some other structures of this formula higher, so one may still be lower. They rest on stored DFT results in ABINIT's r²SCAN, shifted by a fit to the scale of our DFT code's r²SCAN. Only the shift depends on structures that a learned potential relaxed."]}, "run_times": {"this_property": ["Our DFT code, r²SCAN single point (28 atoms, 16 k-points): 13 s on 4 vCPUs (AMD EPYC).", "Our DFT code, HSE06 single point with band energies (28 atoms, 18 k-points, bands at 4 k-points): 3.2 min on 16 vCPUs (AMD EPYC).", "Our DFT code, r²SCAN single point with band energies (28 atoms, 40 k-points, bands at 4 k-points): 18 s on 4 vCPUs (AMD EPYC).", "Our DFT code, r²SCAN DFPT Γ-point phonons, permittivity and Born charges with their ground state (28 atoms, 16 k-points, further k-points of its own for the field's response): 67 s on 16 vCPUs (AMD EPYC).", "pydefect, finite-size charge corrections, 59 runs: 2 to 5 s each on 4 vCPUs, summing to 2.5 min.", "Its runs, timed or not, include those on the perfect crystal, and any on an element, but not those behind its hull of competing phases."]}}